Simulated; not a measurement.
{"material": "amorphous Al₇₆Si₂₄ oxynitride with 37% N", "family": "silicate glasses and oxynitrides", "design": {"base": "Al", "second": "Si", "second_percent": 24, "third": null, "third_percent": 0, "fourth": null, "fourth_percent": 0, "nitrogen": 37}, "nominal_atomic_percent": {"Al": 32.11, "N": 21.37, "O": 36.39, "Si": 10.14}, "method": "One cell of this glass, which learned potentials quenched from the melt and DFT then relaxed. One cell's values scatter about the glass's. Springs kept the hot anions from pairing. So fast a quench leaves more disorder than a real glass has, and the composition may really crystallise or unmix. VASP then calculated the cells in r²SCAN+rVV10 at one k-point, without spin. A cell counts as relaxed if no force is over 0.15 eV/Å. A learned potential proposes how the ions follow a strain or a field, and directions in which it slides are pinned. That can leave one cell's modulus a fifth too high. The moduli are Voigt's averages, an upper bound. Neighbours are counted within 1.32 times the cation's usual distance to its three nearest anions, and their means are over the cations. The mean bond length averages each kind of bond's median. The formation energy is from the elements' crystals and molecules, whose runs had their own cutoff and k-meshes, with no correction. The electrons' responses are plain r²SCAN's. The spectrum is of independent electrons on a finer mesh, with the empty bands raised by HSE06's shift. Tauc's line is fitted where α is 30,000 to 200,000 per cm, and no gap is given where it ends well below the cells' lowest transitions. The index is at 633 nm, from ε∞ in a finite field, with that spectrum's dispersion.", "check_against_measurements": {"summary": "Against measurements on dense films and bulk glasses of oxides and oxynitrides, this method's mean error, and its root-mean-square error in a change, were: density 1% low and 5% (45 cases); Young's modulus 18% low and 21% (29 cases); index 1% high and 3% (34 cases); dielectric constant κ 3% low and 37% (76 cases); Tauc gap 13% low and 23% (31 cases, and 1 with no value). Over amorphous materials of all sorts, they were 1% high and 2% for 50 bond lengths, and 1% high and 13% for 53 coordination numbers. No formation energy or thermal conductivity was compared.", "properties": {"density": {"bar": "met", "least_change_taken_as_resolved": "12%"}, "Young's modulus": {"bar": "missed, with an error in a change of 21% (23% among films), against a bar of 11% and 64% for predicting no change", "least_change_taken_as_resolved": "26%"}, "refractive index": {"bar": "missed, with an error in a change of 4.1% among films, against a bar of 3.5% and 19% for predicting no change", "least_change_taken_as_resolved": "7%"}, "dielectric constant κ": {"bar": "missed, with an error in a change of 37% (45% among films), against a bar of 15% and 90% for predicting no change", "least_change_taken_as_resolved": "57%"}, "Tauc gap": {"bar": "missed, with an error in a change of 23%, against a bar of 9% and 39% for predicting no change", "least_change_taken_as_resolved": "26%"}, "mean bond length": {"bar": "missed, with an error in a change of 2.7% among films, against a bar of 2% and 22% for predicting no change", "least_change_taken_as_resolved": "4%"}, "mean coordination number": {"bar": "missed, with an error in a change of 13% (15% among films), against a bar of 10% and 69% for predicting no change", "least_change_taken_as_resolved": "17%"}}}, "atoms_in_the_cell": {"Al": 33, "N": 21, "O": 38, "Si": 10}, "density_g_per_cm3": 2.956, "youngs_modulus_gpa": 145.7, "mean_coordination": 4.279, "mean_bond_length_angstrom": 1.809, "formation_energy_ev_per_atom": -2.386, "static_dielectric_constant": 8.683, "refractive_index": 1.787, "tauc_gap_ev": 4.816, "bulk_modulus_gpa": 82.522, "shear_modulus_gpa": 60.42, "electronic_dielectric_constant": 3.124, "hse06_gap_between_levels_at_gamma_ev": 3.96, "failures": [], "structure_from_the_learned_potential": {"cubic_cell_side_angstrom": 10.561, "positions_angstrom": {"Al": [[10.015, 7.383, 3.3], [3.013, 1.805, 4.674], [5.335, 3.148, 3.924], [4.627, 6.044, 2.804], [10.524, 8.03, 8.414], [2.267, 7.973, 3.885], [4.801, 6.03, 8.261], [7.516, 7.469, 9.884], [2.095, 5.39, 8.014], [10.42, 1.168, 2.478], [0.286, 9.138, 5.958], [2.441, 2.569, 2.106], [1.723, 0.602, 8.017], [3.107, 9.062, 8.604], [2.951, 4.97, 4.96], [6.656, 4.585, 1.855], [8.205, 3.178, 4.298], [4.307, 1.163, 7.246], [6.56, 2.013, 9.507], [10.546, 6.229, 10.454], [0.132, 3.888, 3.979], [2.6, 6.691, 10.139], [5.423, 0.255, 4.871], [4.051, 4.003, 0.027], [6.205, 5.633, 4.962], [3.867, 8.889, 1.271], [3.815, 1.261, 10.442], [6.304, 2.859, 6.407], [9.694, 1.116, 9.76], [5.915, 8.878, 7.387], [9.118, 9.054, 1.134], [6.802, 7.624, 2.59], [0.891, 2.919, 10.314]], "N": [[2.476, 1.521, 6.555], [2.774, 6.181, 3.422], [6.557, 5.941, 3.127], [3.101, 5.873, 6.546], [4.35, 7.919, 7.738], [9.504, 10.361, 5.384], [1.175, 6.741, 8.982], [1.179, 9.377, 7.692], [8.406, 8.037, 4.065], [2.651, 2.785, 0.304], [10.296, 4.4, 10.331], [8.645, 0.655, 8.036], [3.541, 5.316, 9.375], [3.913, 0.176, 1.314], [2.444, 8.923, 2.426], [9.25, 9.919, 10.148], [1.732, 3.565, 5.013], [4.985, 2.023, 5.379], [6.476, 6.373, 8.935], [1.658, 1.145, 3.015], [3.452, 0.344, 8.809]], "O": [[9.26, 10.194, 2.61], [7.88, 1.99, 5.769], [3.793, 0.152, 4.097], [0.573, 8.195, 4.435], [5.031, 7.771, 2.097], [6.914, 10.347, 4.011], [7.21, 8.743, 6.267], [8.264, 2.497, 9.963], [6.659, 0.372, 9.96], [7.677, 4.825, 0.464], [4.62, 4.773, 4.322], [1.624, 6.128, 0.938], [8.323, 4.466, 8.366], [4.839, 4.849, 1.421], [1.346, 3.928, 2.432], [10.077, 7.634, 1.54], [10.462, 1.7, 0.785], [9.258, 7.188, 9.538], [5.82, 4.713, 7.203], [1.371, 3.854, 7.768], [5.8, 2.087, 7.904], [5.152, 2.618, 10.351], [3.803, 2.676, 3.161], [3.324, 8.274, 10.244], [0.149, 5.781, 3.224], [5.183, 10.274, 6.571], [9.7, 7.855, 6.716], [9.662, 2.429, 3.425], [6.815, 3.107, 2.843], [10.411, 2.088, 6.481], [0.68, 1.617, 9.034], [7.651, 6.19, 6.269], [2.944, 8.43, 5.408], [5.209, 7.089, 5.313], [9.287, 4.437, 4.805], [7.076, 8.844, 8.785], [7.53, 8.139, 1.037], [6.76, 3.956, 5.094]], "Si": [[2.877, 10.528, 2.677], [1.554, 5.546, 2.445], [9.094, 1.105, 6.477], [8.278, 7.674, 5.848], [8.466, 9.858, 4.12], [7.203, 5.45, 7.769], [1.31, 2.833, 6.514], [7.879, 10.22, 9.161], [3.846, 7.367, 6.181], [8.691, 4.094, 9.973]]}}, "structure_relaxed_by_dft": {"cubic_cell_side_angstrom": 10.522, "positions_angstrom": {"Al": [[9.97, 7.336, 3.284], [3.0, 1.804, 4.657], [5.319, 3.134, 3.907], [4.615, 6.034, 2.813], [10.473, 8.022, 8.402], [2.248, 7.943, 3.867], [4.759, 5.986, 8.197], [7.474, 7.407, 9.858], [2.067, 5.387, 8.0], [10.374, 1.163, 2.466], [0.302, 9.102, 5.944], [2.44, 2.542, 2.088], [1.72, 0.608, 7.995], [3.083, 9.026, 8.573], [2.94, 4.952, 4.952], [6.635, 4.575, 1.836], [8.174, 3.168, 4.272], [4.289, 1.166, 7.209], [6.547, 1.998, 9.48], [10.511, 6.231, 10.438], [0.128, 3.881, 3.956], [2.609, 6.67, 10.114], [5.396, 0.253, 4.851], [4.039, 3.994, 0.028], [6.193, 5.611, 4.942], [3.862, 8.872, 1.268], [3.811, 1.259, 10.399], [6.284, 2.852, 6.387], [9.654, 1.113, 9.716], [5.889, 8.85, 7.369], [9.093, 9.008, 1.118], [6.773, 7.618, 2.597], [0.888, 2.916, 10.278]], "N": [[2.464, 1.537, 6.539], [2.764, 6.16, 3.426], [6.551, 5.922, 3.114], [3.108, 5.849, 6.544], [4.334, 7.89, 7.714], [9.48, 10.321, 5.356], [1.176, 6.751, 8.971], [1.178, 9.347, 7.67], [8.366, 8.004, 4.045], [2.647, 2.771, 0.292], [10.271, 4.398, 10.309], [8.613, 0.651, 8.006], [3.512, 5.285, 9.333], [3.894, 0.191, 1.316], [2.418, 8.886, 2.405], [9.244, 9.862, 10.092], [1.718, 3.56, 4.991], [4.949, 2.018, 5.371], [6.427, 6.327, 8.895], [1.643, 1.138, 3.024], [3.443, 0.344, 8.775]], "O": [[9.235, 10.147, 2.592], [7.838, 1.968, 5.73], [3.777, 0.145, 4.083], [0.558, 8.145, 4.421], [5.01, 7.761, 2.123], [6.881, 10.3, 3.983], [7.183, 8.712, 6.251], [8.242, 2.496, 9.924], [6.65, 0.36, 9.942], [7.651, 4.841, 0.447], [4.604, 4.756, 4.31], [1.642, 6.106, 0.945], [8.308, 4.449, 8.319], [4.817, 4.848, 1.418], [1.351, 3.9, 2.419], [10.045, 7.575, 1.517], [10.424, 1.688, 0.781], [9.211, 7.152, 9.499], [5.797, 4.672, 7.15], [1.343, 3.859, 7.737], [5.787, 2.071, 7.879], [5.148, 2.619, 10.32], [3.793, 2.662, 3.145], [3.337, 8.248, 10.211], [0.145, 5.737, 3.209], [5.16, 10.236, 6.545], [9.668, 7.823, 6.697], [9.618, 2.424, 3.405], [6.795, 3.093, 2.817], [10.358, 2.09, 6.445], [0.674, 1.622, 8.995], [7.619, 6.161, 6.229], [2.912, 8.408, 5.394], [5.183, 7.065, 5.275], [9.253, 4.427, 4.801], [7.04, 8.792, 8.763], [7.501, 8.104, 1.041], [6.733, 3.932, 5.058]], "Si": [[2.856, 10.484, 2.669], [1.561, 5.514, 2.439], [9.055, 1.093, 6.449], [8.254, 7.648, 5.825], [8.44, 9.823, 4.097], [7.175, 5.424, 7.731], [1.291, 2.832, 6.489], [7.859, 10.162, 9.127], [3.83, 7.351, 6.161], [8.675, 4.092, 9.934]]}}, "run_times": ["melt and quench on the learned potential PET-MAD-S 1.6 (with VASP's single points, to correct its pressure), 6 runs (97 to 104 atoms): 6,340 to 9,197 s each on 4 vCPUs (AMD EPYC).", "r²SCAN+rVV10 relaxation in VASP, 6 runs (97 to 104 atoms): 291 to 444 s each on 16 vCPUs (AMD EPYC).", "r²SCAN response to a field in VASP, 4 runs (97 to 102 atoms): 671 to 1,123 s each on 16 vCPUs (AMD EPYC).", "r²SCAN+rVV10 force constants in VASP, 4 runs (97 to 102 atoms): 355 to 1,195 s each on 16 vCPUs (AMD EPYC, Intel Xeon).", "r²SCAN+rVV10 elastic constants in VASP, 6 runs (97 to 104 atoms): 546 to 845 s each on 16 vCPUs (AMD EPYC).", "HSE06 levels in VASP, 4 runs (97 to 102 atoms): 74 to 148 s each on 16 vCPUs (AMD EPYC).", "r²SCAN optical spectrum in VASP, 4 runs (97 to 102 atoms): 403 to 548 s each on 16 vCPUs (AMD EPYC)."]}